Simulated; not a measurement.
{"formula": "V3IrPt2", "space_group": "P4/mmm", "property": "Mössbauer parameters", "of": {"nucleus": "193Ir"}, "method": {"name": "r²SCAN", "program": "dft", "known_error": "These runs use the DFT code's usual PAW data, as the ground state did."}, "notes": ["The hyperfine field rests on the calculated magnetic order, leaves out its orbital and dipolar parts, which can be as large, and isn't given as a value. It has hardly been tested at this nucleus, and may be several times off.", "Spin–orbit coupling is left out, which can move the gradients at and beside Ir and Pt. In our tests it moved some heavy elements' by next to nothing, and Bi's in Bi₂Se₃ by over half.", "The gradients are those of the magnetic state, whose order, uneven filling of the orbitals or slight distortion can give a site a gradient or an asymmetry that the structure's symmetry forbids.", "The remaining notes are on the crystal's structure and ground state.", "r²SCAN can give a metal moments that are too large, or that the real one lacks, and can choose the wrong order."], "values": {"sites": {"Ir": {"isomer_shift_mm_per_s": 1.41, "quadrupole_splitting_mm_per_s": 1.1, "Vzz_1e21_V_per_m2": 7.16, "asymmetry": 0, "Vzz_axis": "along c", "contact_hyperfine_field_T": null}}}, "structure": {"cell": {"a": 2.718, "c": 11.405}, "sites": [["V", "1a", 0, 0, 0], ["V", "2g", 0, 0, 0.34], ["Ir", "1d", 0.5, 0.5, 0.5], ["Pt", "2h", 0.5, 0.5, 0.1678]], "relaxed_in": "r²SCAN", "starting_structure": "a calculated one from the Alexandria database"}, "ground_state": {"method": "r²SCAN", "program": "dft", "energy_above_hull_meV_per_atom": 41, "magnetic_order": "antiferromagnetic", "kind_of_order_is_decided_in_this_method": false}, "notes_on_the_results": {"notes": ["The parameters are for atoms at rest. Velocities are for the γ ray of 73 keV. The splitting has the sign of eQVzz, for the ground level's tabulated quadrupole moment Q of +751 mb (Stone, IAEA, INDC(NDS)-0833, 2021).", "At Ir the calculation gives a contact hyperfine field of zero.", "By Löwdin's projections in the DFT code, Ir's d orbitals hold 7.93 electrons, and dxy + dx²−y² − (dxz + dyz)/2 − dz² is −0.01, with z along the axis of Vzz. These counts move charge from anions to cations, so they compare only between sites with like neighbours, and to about 0.03 electron. A positive imbalance makes Vzz more positive, but uneven p orbitals, which aren't counted, often outweigh it.", "The isomer shift is against Ir metal, from the density at the nucleus by a straight line that is fitted to the measured shifts of 7 sites. So few sites make the known error itself unsure, and five of them are complex ions, which we calculated in salts of our own choice.", "The remaining notes are on the crystal's structure and ground state.", "Another structure of this formula, one from Alexandria in space group Imma, lies 9 meV per atom below the crystal."]}, "run_times": {"this_property": ["r²SCAN single point with electric field gradients (12 atoms, 1,152 k-points, spin-polarised): 3.5 min on 4 vCPUs (Intel Xeon).", "r²SCAN single point with electric field gradients on a coarser k-mesh as a check (12 atoms, 486 k-points, spin-polarised): 2.4 min on 4 vCPUs (Intel Xeon).", "r²SCAN single point (12 atoms, 486 k-points, spin-polarised): 34 s on 16 vCPUs (Intel Xeon).", "Together these used 33 vCPU-minutes."]}}